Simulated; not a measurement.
{"formula": "Ni(O2)Cl", "space_group": "P-1", "property": "electric field gradients and quadrupole couplings", "method": {"name": "r²SCAN+U+rVV10 (U = 2.4 eV on Ni)", "program": "our DFT code", "known_error": "In our tests on 74 crystals, none a known magnet or with a U, 83 quadrupole couplings lay typically 10% from the measured ones, but small ones can be far off, and in four salts with nearly degenerate d orbitals Fe's Mössbauer splittings were mostly 1.6 to 3 times too large."}, "notes": ["The gradients are for atoms at rest. Vzz is the tensor's principal value of largest size. A coupling is the size of eQVzz/h, for the isotope's tabulated quadrupole moment Q (Stone, IAEA, INDC(NDS)-0833, 2021). A site's number counts its element's sites in the structure's order.", "The gradient at Ni is less sure than the known error says. In our repeats of gradients over 0.3 × 10²¹ V/m² that passed our other checks, our DFT code's and VASP's sizes differed by over a quarter at 17 of 48 sites of Ni and 12 of 44 of Ir, against 4% of all others.", "The gradients are those of the magnetic state, whose order, uneven filling of the orbitals or slight distortion can give a site a gradient or an asymmetry that the structure's symmetry forbids. Where it makes a site's atoms differ, the largest is given. An NQR line leaves out the hyperfine field of that order, which would split it.", "The remaining notes are on the crystal's structure and ground state.", "r²SCAN+U+rVV10 can choose the wrong magnetic order, or give one to a crystal that really has none."], "caution": "Some of these results are doubtful; see the notes after them.", "structure": {"cell": {"a": 3.662, "b": 6.003, "c": 5.896, "alpha": 116.78, "beta": 98.38, "gamma": 91.62}, "sites": [["Ni", "2i", 0.22, 0.0029, 0.2531], ["Cl", "2i", 0.2119, 0.7585, 0.4772], ["O", "2i", 0.2117, 0.1813, 0.0363], ["O", "2i", 0.4771, 0.745, 1.0072]], "relaxed_in": "r²SCAN+U+rVV10 (U = 2.4 eV on Ni)", "starting_structure": "a calculated one from the Alexandria database"}, "values": {"sites": {"Ni": {"Vzz_1e21_V_per_m2": -2.19, "asymmetry": 0.58, "isotope": "61Ni", "quadrupole_coupling_size_MHz": 8.58, "highest_NQR_line_MHz": 4.52}, "Cl": {"Vzz_1e21_V_per_m2": -4.82, "asymmetry": 0.91, "Vzz_axis": "at 71° to its shortest bond (to Ni)", "isotope": "35Cl", "quadrupole_coupling_size_MHz": 9.52, "highest_NQR_line_MHz": 5.37}, "O1": {"Vzz_1e21_V_per_m2": 20.5, "asymmetry": 0.7, "isotope": "17O", "quadrupole_coupling_size_MHz": 12.7, "highest_NQR_line_MHz": 3.53}, "O2": {"Vzz_1e21_V_per_m2": 22.9, "asymmetry": 0.37, "isotope": "17O", "quadrupole_coupling_size_MHz": 14.2, "highest_NQR_line_MHz": 4.15}}}, "ground_state": {"method": "r²SCAN+U+rVV10", "program": "our DFT code", "energy_above_hull_meV_per_atom": 159, "magnetic_order": "ferromagnetic", "kind_of_order_is_decided_in_this_method": false}, "notes_on_the_results": {"notes": ["By Löwdin's projections, Cl's p orbital along the axis of Vzz holds 1.89 electrons, and the two across it 1.82 each on average. These counts move charge from anions to cations, so they compare only between sites with like neighbours, and to about 0.03 electron. In our tests an imbalance of under 0.2 electron followed the gradient poorly.", "At Ni, O1 and O2, a coarser mesh of k-points may change the gradient by up to a quarter, or by 0.04 × 10²¹ V/m² where it is small.", "Where the asymmetry is near 1, Vzz's sign and axis say little.", "The remaining notes are on the crystal's structure and ground state.", "The magnetic order is undecided, since the lowest states are too close to rank with confidence.", "The electrons with a U may settle in several states, and this is the lowest that a search found in this cell.", "The crystal's O₂ or O₃ groups have unpaired electrons, which r²SCAN+U+rVV10 spreads into a band. The superoxides of K, Rb and Cs are really insulators (Kováčik et al., 2012, arXiv:1206.1423), and this crystal may well be one too."]}, "run_times": {"this_property": ["Our DFT code, r²SCAN+U+rVV10 single point with electric field gradients, 2 runs (8 atoms, spin-polarised): 95 s (1,683 k-points) and 2.2 min (3,696 k-points) on 16 vCPUs.", "Our DFT code, r²SCAN+U+rVV10 single point (8 atoms, 832 k-points, spin-polarised): 37 s on 16 vCPUs (AMD EPYC).", "Together these used 70 vCPU-minutes."]}}